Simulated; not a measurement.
{"formula": "Mg5Ti", "space_group": "Pmma", "property": "orbital make-up of the electronic states", "method": {"name": "r²SCAN, with Löwdin's projections of the states", "program": "our DFT code", "known_error": "In our tests on 61 crystals, our DFT code and VASP agreed within 0.05 eV on a centre and 1 point on a share nine times in ten, but another choice of orbitals often changes a share by 10 to 60% of itself, and typically moves a centre by 0.1 eV, or by 0.3 for an early metal's d and 0.7 for a metal's p."}, "notes": ["Our DFT code projects the states on free atoms' orbitals, made orthogonal by Löwdin's method, and our own script averages over energy, so counts and shares are approximate.", "A shell's centre is the mean energy of the middle 80% of its filled states, over all its element's atoms, and its marks are the means around their 10% and 90% points. Its count includes its share of the bonds, so a formally empty shell has one too.", "Energies are from the Fermi level, and states are counted down to −17 eV. A shell may have gaps between its marks, so its centre is a mean and needn't be a level. Weight in a distant band can pull a mark far out, and the centre too.", "Densities of states are of both spins, and are converged to about 5%, except beside narrow peaks and in dips. Those at the Fermi level are averaged over about 0.1 eV, so beside a steep edge they take in its tail.", "The remaining notes are on the crystal's structure and ground state.", "r²SCAN can give a metal moments that are too large, or that the real one lacks, and can choose the wrong order."], "caution": "Some of these results are doubtful; see the notes after them.", "values": {"filled_shells": {"Ti 3d": {"electrons_per_atom": 3.1, "centre_eV": -1.01, "lower_mark_eV": -2.2, "upper_mark_eV": -0.3}}, "states_at_the_fermi_level_per_eV_per_atom": 0.36, "mean_states_per_eV_per_atom_in_ranges_from_the_fermi_level": {"−1.5 to 0 eV": 0.6, "−0.3 to 0 eV": 0.44, "0 to 0.3 eV": 0.45, "0 to 1.5 eV": 0.6}, "shares_at_the_fermi_level_percent": {"Ti 3d": 44, "the rest": 56}, "states_at_the_fermi_level_per_eV_per_atom_of_its_element": {"Ti 3d": 0.96}}, "structure": {"cell": {"a": 4.85, "b": 14.94, "c": 3.527}, "sites": [["Mg", "2e", 0.25, 0, 0.2499], ["Mg", "4k", 0.25, 0.1694, 0.7496], ["Mg", "4k", 0.25, 0.3408, 0.2466], ["Ti", "2f", 0.25, 0.5, 0.7384]], "relaxed_in": "r²SCAN", "starting_structure": "a calculated one from the Alexandria database"}, "ground_state": {"method": "r²SCAN", "program": "our DFT code", "energy_above_hull_meV_per_atom": 60, "magnetic_order": "antiferromagnetic"}, "notes_on_the_results": {"notes": ["Within 1.5 eV of the Fermi level the density of states, per eV and atom and averaged over about 0.1 eV, is highest (0.83) at −0.95 eV. It stays above half of that from −1.93 to −0.12 eV, which reaches beyond those 1.5 eV. Within 1.5 eV of the Fermi level it is lowest (0.36) at the Fermi level.", "The rest of the states lies in shells that aren't named, such as most elements' outer s, or in no orbital, as between the atoms. At the Fermi level it is so large that the named shells are a poor description. Most metals' empty p shells aren't projected on, so their neighbours' counts and shares take in part of that weight.", "The remaining notes are on the crystal's structure and ground state.", "The crystal's relaxation began in space group P-6m2 with 6 atoms in the primitive cell, and didn't keep that symmetry.", "Against the structure on which the magnetic orders were first compared, the lowest one's relaxation strains the crystal by up to 12.2% and shifts atoms by up to 0.45 Å."]}, "run_times": {"this_property": ["Our DFT code, r²SCAN single point with density of states (24 atoms, 120 k-points, 700-point k-mesh for the density of states, spin-polarised): 2.5 min on 16 vCPUs (AMD EPYC)."]}}